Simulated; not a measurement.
{"formula": "Y2ScZn2", "space_group": "P4/mbm", "property": "magnetic ground state among collinear orders", "method": {"name": "r²SCAN", "program": "dft", "known_error": "On metals with no moment on V to Ni or in an f shell in our tests, it told rightly whether a magnet has a net moment or is an antiferromagnet in 4 of 7, gave moments to 7 of 18 that have no magnetic order, and made weak magnets' moments several times too large. Its competing phases and elements may have used any of our builds. Put on one zero, their energies agreed within 0.13 meV per atom in nine of ten, but about one magnetic run in fifty ended in another state."}, "notes": ["The moments are spins alone, and a site's is that within a sphere whose radius is about 0.4 of its atom's shortest bond."], "caution": "Some of these results are doubtful; see the notes after them.", "values": {"magnetic_order": "antiferromagnetic", "kind_of_order_is_decided_in_this_method": true, "net_moment_μB_per_formula_unit": 0.0, "site_moments_μB": {"Sc": [0.26, -0.26]}, "list_of_orders": [{"order": "the ground state's order (spins opposed in half of the Sc–Sc pairs at 5.61 Å)", "energy_meV_per_magnetic_atom": -8.1}, {"order": "no moments", "energy_meV_per_magnetic_atom": 0}]}, "structure": {"cell": {"a": 7.936, "c": 3.777}, "sites": [["Y", "4g", 0.1712, 0.6712, 0], ["Sc", "2b", 0, 0, 0.5], ["Zn", "4h", 0.3737, 0.8737, 0.5]], "relaxed_in": "r²SCAN", "starting_structure": "a calculated one from the Alexandria database"}, "ground_state": {"method": "r²SCAN", "program": "dft", "energy_above_hull_meV_per_atom": 60}, "notes_on_the_results": {"notes": ["By their coarse meshes of k-points, the list's energies can be several meV off.", "Spins are parallel out to 3.78 Å, and opposed in half of the Sc–Sc pairs at 5.61 Å and in half at 6.76 Å. The spins form alternating (110) layers, 5.6 Å apart. Only some starts reach its moments, and DFT often gives such a metal moments that the real one lacks, so this one's may not be real.", "This is the lowest state found from eight collinear starts. The list's distances and energies, per Sc, are from rougher runs with fewer k-points, on the structure relaxed from parallel spins. With the full k-points, and relaxed only where that promised a gain, this state lies 9.1 meV per Sc below the state without moments. Relaxing this order promised next to no gain, so its structure is the one to which the parallel start relaxed."]}}